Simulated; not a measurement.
{"formula": "NbCo4B2", "space_group": "Cmmm", "property": "magnetic ground state among collinear orders", "method": {"name": "r²SCAN", "program": "dft", "known_error": "On metals of V to Ni other than oxides and halides in our tests, it told rightly whether a magnet has a net moment or is an antiferromagnet in 82 of 96, made strong magnets' net moments 14% too large on average, and gave moments to 13 of 22 that have no magnetic order. Its competing phases and elements may have used any of our builds. Put on one zero, their energies agreed within 0.13 meV per atom in nine of ten, but about one magnetic run in fifty ended in another state."}, "notes": ["The moments are spins alone, and a site's is that within a sphere whose radius is about 0.4 of its atom's shortest bond.", "A label such as Co1 counts that element's sites, in the structure's order.", "Moments that are too large can reverse the polarisation's sign, as they do in iron.", "r²SCAN puts the magnetic metals Cr, Fe and Co too low in energy beside many of their compounds, so one that has been made can seem unstable, most of all where that element is among its competing phases.", "In our tests r²SCAN made most magnetic metals' net moments too large, a few by over half. A weak moment can be several times too large, and even a large one may not be real."], "caution": "Some of these results are doubtful; see the notes after them.", "values": {"magnetic_order": "ferromagnetic", "kind_of_order_is_decided_in_this_method": true, "net_moment_μB_per_formula_unit": 5.68, "magnetisation_T": 0.95, "site_moments_μB": {"Nb": 0.06, "Co1": 1.59, "Co2": 1.45, "B": -0.05}, "spin_polarisation_at_fermi_level_percent": -27, "list_of_orders": [{"order": "parallel spins", "energy_meV_per_magnetic_atom": 0}, {"order": "spins opposed in none of the Co1–Co2 pairs at 2.38 Å, none of the Co2–Co2 pairs at 2.45 Å and all at 4.34 Å", "energy_meV_per_magnetic_atom": 6.2}, {"order": "spins opposed in half of the Co1–Co2 pairs at 2.38 Å, none of the Co2–Co2 pairs at 2.45 Å and none at 4.34 Å", "energy_meV_per_magnetic_atom": 114}, {"order": "spins opposed in all of the Co1–Co2 pairs at 2.38 Å, all of the Co2–Co2 pairs at 2.45 Å and none at 4.34 Å (0.6 μB on Co)", "energy_meV_per_magnetic_atom": 194}]}, "structure": {"cell": {"a": 3.37, "b": 12.23, "c": 3.376}, "sites": [["Nb", "2a", 0, 0, 0], ["Co", "4i", 0, 0.3196, 0], ["Co", "4j", 0, 0.1772, 0.5], ["B", "4j", 0, 0.4283, 0.5]], "relaxed_in": "r²SCAN", "starting_structure": "a calculated one from the Alexandria database"}, "ground_state": {"method": "r²SCAN", "program": "dft", "energy_above_hull_meV_per_atom": 91}, "notes_on_the_results": {"notes": ["By their coarse meshes of k-points, the list's energies can be several meV off.", "The polarisation is averaged over about 0.1 eV, and is negative since it favours the minority spin.", "This is the lowest state found from 25 collinear starts. The list's distances and energies, per Co, are from rougher runs with fewer k-points, on the structure relaxed from parallel spins. With the two compared states relaxed and with the full k-points, the best other state lies 6.1 meV per Co higher. The list leaves out further states, from +114 up."]}}